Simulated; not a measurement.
{"formula": "Y2GaGe", "space_group": "Amm2", "property": "Bader charges", "method": {"name": "r²SCAN, with Bader's analysis of the density", "program": "our DFT code", "known_error": "In our tests on over 100 crystals, our DFT code's and VASP's mean charges of an element differed by 0.01 e in the median, and by about 0.3 e at most, in perchlorates, where our DFT code's match a calculation with all the electrons."}, "notes": ["A Bader charge is not an oxidation state: in a salt it's usually smaller, and in an alloy it also counts how the atoms share the space.", "Our own script averages the atoms' charges, and gives any maximum of the density on a bond between two like atoms of a non-metal or metalloid to those atoms.", "Electrons between the atoms, as in an electride, count as an atom's unless the density has a maximum there."], "caution": "The crystal's structure or ground state is in some doubt; see the notes after the results.", "values": {"mean_charges_e": {"Y": 1.54, "Ga": -1.35, "Ge": -1.73}, "mean_basin_volumes_Å3": {"Y": 17.6, "Ga": 27.6, "Ge": 30.0}}, "structure": {"cell": {"a": 3.985, "b": 4.312, "c": 10.806}, "sites": [["Y", "2a", 0, 0, 0], ["Y", "2b", 0.5, 0, 0.281], ["Ga", "2a", 0, 0, 0.7183], ["Ge", "2b", 0.5, 0, 0.5639]], "relaxed_in": "r²SCAN", "starting_structure": "a calculated one from the Open Quantum Materials Database"}, "ground_state": {"method": "r²SCAN", "program": "our DFT code", "energy_above_hull_meV_per_atom": 0, "magnetic_order": "antiferromagnetic"}, "notes_on_the_results": {"notes": ["The remaining notes are on the crystal's structure and ground state.", "Only some starts reach its moments, and DFT often gives such a metal moments that the real one lacks, so this one's may not be real."]}, "run_times": {"this_property": ["Our DFT code, r²SCAN single point with Bader charges (8 atoms, 1,152 k-points, spin-polarised): 70 s on 16 vCPUs (AMD EPYC)."]}}